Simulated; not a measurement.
{"material": "amorphous C₆₅H₃₅ at 1.672 g/cm³", "family": "covalent amorphous films", "design": {"base": "C", "second": "H", "second_percent": 35, "third": null, "third_percent": 0, "fourth": null, "fourth_percent": 0, "packing": 63}, "nominal_atomic_percent": {"C": 65.0, "H": 35.0}, "method": "One cell of this glass, which learned potentials quenched from the melt and DFT then relaxed. One cell's values scatter about the glass's. Springs hindered gas molecules from forming while it was hot, and where there is Si they also hinder any O from bonding to C or H. The density is an input. So fast a quench leaves far more dangling bonds than a real film has, and the composition may really crystallise or unmix. VASP then calculated the cells in r²SCAN+rVV10 at one k-point, without spin. A cell counts as relaxed if no force is over 0.15 eV/Å. A learned potential proposes how the ions follow a strain or a field, and directions in which it slides are pinned. That can leave one cell's modulus a fifth too high. The moduli are Voigt's averages, an upper bound. Neighbours are counted within 0.4 Å of the sum of their covalent radii but not across four-membered rings, and their means are over the atoms other than hydrogen. The mean bond length averages each kind of bond's median, and leaves out bonds to hydrogen. The formation energy is from the elements' crystals and molecules, whose runs had their own cutoff and k-meshes, with no correction. The electrons' responses are plain r²SCAN's. The spectrum is of independent electrons on a finer mesh, with the empty bands raised by HSE06's shift. The index is at 633 nm, from ε∞ in a finite field, with that spectrum's dispersion. A defect's absorption can pull a cell's index below √ε∞.", "check_against_measurements": {"summary": "Against measurements on deposited films, at their measured densities, this method's mean error, and its root-mean-square error in a change, were: Young's modulus 15% high and 31% (9 cases, and 4 with no value); index 31% high and 76% (10 cases, and 7 with no value); dielectric constant κ 4% low and 23% (13 cases, and 1 with no value). Over amorphous materials of all sorts, they were 1% high and 2% for 50 bond lengths, and 1% high and 13% for 53 coordination numbers. The index did no better than predicting no change. No formation energy or thermal conductivity was compared.", "properties": {"Young's modulus": {"bar": "missed, with an error in a change of 31%, against a bar of 22% and 143% for predicting no change", "least_change_taken_as_resolved": "37%"}, "dielectric constant κ": {"bar": "missed, with an error in a change of 23%, against a bar of 15% and 40% for predicting no change", "least_change_taken_as_resolved": "27%"}, "mean bond length": {"bar": "missed, with an error in a change of 2.7% among films, against a bar of 2% and 22% for predicting no change", "least_change_taken_as_resolved": "4%"}, "mean coordination number": {"bar": "missed, with an error in a change of 13% (15% among films), against a bar of 10% and 69% for predicting no change", "least_change_taken_as_resolved": "17%"}}, "failed": {"refractive index": "an error in a change of 76%, against a bar of 3.5% and 18% for predicting no change"}}, "atoms_in_the_cell": {"C": 86, "H": 46}, "density_g_per_cm3": 1.672, "youngs_modulus_gpa": 100.527, "mean_coordination": 3.233, "mean_bond_length_angstrom": 1.443, "formation_energy_ev_per_atom": 0.18, "pressure_gpa": 1.747, "bulk_modulus_gpa": 82.933, "shear_modulus_gpa": 38.724, "failures": [], "structure_from_the_learned_potential": {"cubic_cell_side_angstrom": 10.234, "positions_angstrom": {"C": [[9.655, 0.19, 7.964], [3.102, 1.981, 5.081], [2.094, 2.781, 0.45], [8.946, 1.875, 3.16], [0.01, 5.746, 9.398], [9.273, 8.501, 3.818], [1.195, 1.925, 10.073], [6.766, 8.806, 1.797], [0.271, 6.166, 4.814], [1.459, 3.912, 0.933], [3.569, 8.572, 0.266], [3.271, 6.07, 5.045], [0.583, 4.75, 4.682], [6.209, 10.059, 8.568], [9.203, 6.555, 5.245], [6.816, 3.62, 6.211], [1.316, 9.581, 3.766], [5.966, 1.077, 7.947], [5.284, 4.3, 0.589], [1.699, 7.472, 9.463], [6.506, 7.721, 2.732], [5.405, 5.363, 7.244], [8.737, 9.65, 3.139], [0.926, 0.436, 8.058], [9.756, 4.037, 4.113], [7.618, 9.817, 2.234], [7.81, 6.741, 7.148], [2.091, 5.039, 1.621], [5.587, 1.333, 6.551], [3.927, 6.889, 8.693], [6.908, 7.578, 6.444], [5.774, 8.04, 9.754], [7.151, 7.868, 5.113], [2.741, 9.359, 3.704], [2.524, 6.639, 8.643], [1.343, 9.737, 0.324], [4.949, 6.649, 7.634], [1.952, 2.693, 4.56], [4.374, 0.245, 2.201], [6.38, 5.322, 3.534], [3.675, 0.195, 3.35], [6.583, 4.024, 3.19], [2.195, 8.538, 0.005], [4.706, 7.752, 4.325], [7.223, 3.447, 1.98], [2.924, 4.734, 5.586], [1.95, 5.523, 7.967], [9.508, 0.558, 3.283], [5.984, 4.884, 6.066], [1.659, 9.606, 7.237], [4.629, 6.459, 4.813], [10.066, 2.486, 10.164], [0.633, 0.603, 3.674], [5.712, 7.785, 7.303], [0.741, 5.047, 8.489], [1.793, 4.069, 4.882], [9.915, 2.735, 3.743], [6.771, 10.089, 9.949], [5.752, 5.563, 4.862], [1.087, 7.214, 4.416], [0.221, 7.202, 9.452], [6.876, 1.089, 0.44], [5.883, 8.732, 8.362], [6.646, 6.386, 2.566], [7.845, 2.097, 2.364], [4.456, 9.675, 0.871], [4.352, 7.691, 9.733], [7.409, 0.935, 1.705], [8.798, 6.081, 6.492], [4.742, 0.355, 5.762], [5.975, 2.206, 8.786], [6.254, 3.394, 0.779], [8.503, 7.612, 4.637], [10.23, 3.788, 0.725], [5.962, 2.443, 5.9], [6.398, 2.26, 10.118], [0.47, 8.437, 3.968], [0.895, 2.0, 3.96], [2.486, 7.095, 4.537], [3.34, 8.176, 4.105], [6.091, 8.287, 4.092], [2.704, 4.56, 7.138], [3.867, 0.967, 4.642], [1.548, 0.627, 9.471], [9.465, 5.03, 0.188], [5.962, 9.109, 0.573]], "H": [[1.728, 9.922, 6.198], [4.075, 10.059, 6.44], [7.009, 6.053, 1.602], [4.377, 0.256, 0.133], [5.504, 2.503, 4.927], [1.121, 1.396, 7.56], [2.206, 3.593, 7.238], [6.082, 9.362, 3.958], [1.373, 5.634, 2.182], [9.038, 0.996, 8.352], [7.597, 6.501, 8.18], [8.022, 4.127, 1.685], [9.38, 1.785, 0.417], [9.964, 7.642, 0.085], [3.36, 2.287, 6.092], [2.567, 5.712, 0.898], [4.614, 4.219, 9.978], [9.844, 3.626, 1.734], [9.613, 2.66, 9.182], [7.645, 3.647, 5.502], [5.069, 1.076, 2.142], [9.378, 5.315, 6.973], [7.258, 3.575, 7.204], [9.25, 5.715, 1.015], [2.63, 0.661, 9.298], [2.879, 4.704, 2.297], [6.243, 3.275, 3.865], [5.566, 3.097, 8.349], [3.154, 2.589, 0.543], [8.818, 4.54, 3.937], [5.467, 4.711, 8.103], [3.809, 4.128, 5.392], [8.492, 4.681, 10.048], [0.506, 4.013, 8.273], [9.363, 9.51, 8.479], [5.097, 5.106, 1.279], [5.4, 9.831, 5.38], [9.998, 7.653, 8.558], [7.764, 9.613, 9.897], [9.38, 0.056, 6.915], [2.669, 9.422, 7.603], [1.141, 8.65, 7.244], [0.281, 9.512, 0.418], [1.656, 10.169, 1.272], [3.692, 4.431, 7.571], [6.454, 7.188, 9.844]]}}, "structure_relaxed_by_dft": {"cubic_cell_side_angstrom": 10.234, "positions_angstrom": {"C": [[9.708, 0.218, 7.878], [3.12, 2.022, 5.069], [2.131, 2.815, 0.365], [8.974, 1.893, 3.144], [10.144, 5.78, 9.392], [9.275, 8.533, 3.859], [1.242, 1.951, 9.988], [6.786, 8.812, 1.821], [0.263, 6.187, 4.826], [1.469, 3.925, 0.896], [3.574, 8.573, 0.303], [3.268, 6.079, 5.082], [0.59, 4.775, 4.673], [6.263, 10.022, 8.568], [9.189, 6.562, 5.261], [6.865, 3.604, 6.151], [1.332, 9.6, 3.797], [6.067, 1.034, 7.929], [5.342, 4.304, 0.538], [1.692, 7.464, 9.522], [6.52, 7.749, 2.775], [5.339, 5.293, 7.253], [8.75, 9.668, 3.162], [0.989, 0.402, 7.992], [9.768, 4.062, 4.097], [7.626, 9.837, 2.262], [7.81, 6.702, 7.173], [2.035, 5.108, 1.531], [5.655, 1.296, 6.54], [3.92, 6.82, 8.773], [6.905, 7.558, 6.481], [5.763, 8.024, 9.786], [7.153, 7.893, 5.162], [2.761, 9.364, 3.745], [2.513, 6.604, 8.705], [1.357, 9.772, 0.294], [4.965, 6.558, 7.717], [1.986, 2.733, 4.51], [4.377, 0.26, 2.224], [6.375, 5.325, 3.544], [3.698, 0.199, 3.388], [6.537, 4.029, 3.163], [2.199, 8.552, 0.029], [4.717, 7.76, 4.377], [7.24, 3.458, 1.975], [2.907, 4.747, 5.623], [1.888, 5.527, 7.992], [9.53, 0.574, 3.295], [6.001, 4.862, 6.054], [1.675, 9.492, 7.231], [4.638, 6.468, 4.84], [10.086, 2.473, 10.151], [0.657, 0.619, 3.687], [5.698, 7.741, 7.345], [0.651, 5.089, 8.485], [1.811, 4.103, 4.851], [9.944, 2.757, 3.721], [6.811, 10.061, 9.965], [5.755, 5.55, 4.877], [1.082, 7.244, 4.467], [0.199, 7.234, 9.503], [6.919, 1.08, 0.448], [5.887, 8.685, 8.381], [6.65, 6.407, 2.593], [7.858, 2.112, 2.374], [4.472, 9.689, 0.889], [4.346, 7.661, 9.797], [7.403, 0.942, 1.731], [8.763, 6.024, 6.482], [4.672, 0.362, 5.853], [6.123, 2.192, 8.747], [6.314, 3.399, 0.742], [8.503, 7.646, 4.687], [0.007, 3.779, 0.705], [6.025, 2.401, 5.87], [6.497, 2.258, 10.088], [0.473, 8.47, 4.024], [0.925, 2.034, 3.935], [2.486, 7.113, 4.592], [3.344, 8.192, 4.164], [6.098, 8.32, 4.137], [2.59, 4.529, 7.154], [3.868, 0.976, 4.673], [1.598, 0.63, 9.408], [9.415, 5.023, 0.185], [5.973, 9.113, 0.591]], "H": [[1.773, 9.762, 6.18], [3.94, 0.061, 6.606], [7.003, 6.077, 1.62], [4.388, 0.27, 0.147], [5.53, 2.457, 4.913], [1.24, 1.334, 7.459], [1.98, 3.617, 7.177], [6.076, 9.402, 4.024], [1.388, 5.5, 2.32], [9.115, 1.067, 8.222], [7.609, 6.445, 8.206], [8.052, 4.141, 1.726], [9.464, 1.739, 0.445], [9.962, 7.657, 0.163], [3.364, 2.351, 6.078], [2.068, 5.92, 0.768], [4.684, 4.231, 9.914], [9.866, 3.628, 1.719], [9.58, 2.629, 9.195], [7.64, 3.664, 5.379], [5.072, 1.095, 2.165], [9.323, 5.219, 6.928], [7.382, 3.558, 7.113], [9.187, 5.685, 1.031], [2.685, 0.65, 9.245], [3.046, 4.964, 1.913], [6.095, 3.274, 3.781], [5.77, 3.097, 8.292], [3.201, 2.645, 0.444], [8.826, 4.563, 3.914], [5.154, 4.515, 7.976], [3.804, 4.147, 5.467], [8.455, 4.615, 10.069], [0.408, 4.05, 8.267], [9.369, 9.568, 8.423], [5.139, 5.116, 1.222], [5.161, 9.668, 5.59], [9.975, 7.74, 8.633], [7.812, 9.585, 9.935], [9.45, 0.053, 6.824], [2.667, 9.253, 7.622], [1.09, 8.571, 7.265], [0.286, 9.556, 0.364], [1.653, 10.227, 1.242], [3.527, 4.259, 7.634], [6.459, 7.178, 9.874]]}}, "run_times": ["melt and quenches on learned NEPs in LAMMPS, and an anneal on PET-MAD-S 1.6, 6 runs (131 to 132 atoms): 4,568 to 5,992 s each on 4 vCPUs (Intel Xeon).", "r²SCAN+rVV10 relaxation in VASP, 5 runs (131 to 132 atoms): 503 to 873 s each on 16 vCPUs (AMD EPYC, Intel Xeon).", "r²SCAN response to a field in VASP, with no result, 2 runs: 3,370 to 4,529 s each on 16 vCPUs (Intel Xeon).", "r²SCAN+rVV10 elastic constants in VASP, 5 runs (131 to 132 atoms): 634 to 912 s each on 16 vCPUs (AMD EPYC, Intel Xeon).", "HSE06 levels in VASP, 3 runs (131 to 132 atoms): 83 to 105 s each on 16 vCPUs (AMD EPYC, Intel Xeon).", "r²SCAN optical spectrum in VASP, 3 runs (131 to 132 atoms): 160 to 388 s each on 16 vCPUs (AMD EPYC, Intel Xeon).", "r²SCAN response to a field in VASP (132 atoms): 1,291 s on 16 vCPUs (Intel Xeon).", "r²SCAN+rVV10 force constants in VASP (132 atoms): 666 s on 16 vCPUs (AMD EPYC)."]}